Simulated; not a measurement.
{"formula": "K2ZrTeS2", "space_group": "Cmcm", "property": "spin–orbit splittings at the band edges", "method": {"name": "r²SCAN with spin–orbit coupling", "program": "dft", "known_error": "In our tests on 11 semiconductors with no atom heavier than tellurium, r²SCAN's split-off energies were typically 5% under the measured ones (in Carrier and Wei, arXiv:cond-mat/0403409), while its gaps are usually too narrow, and its spin splittings have had only one test against measurement (Sakano et al., arXiv:1205.3005)."}, "notes": ["The bands, and so the gap, were made self-consistent with spin–orbit coupling, with no atom moved.", "The crystal has an inversion, which with time reversal keeps every level twofold, so no band's spins are split.", "Coordinates of k are in the reciprocal axes of the conventional cell.", "The remaining notes are on the crystal's structure and ground state.", "The gap in r²SCAN+rVV10 is typically 20 to 30% too narrow, by our tests."], "values": {"r²SCAN_gap_without_the_coupling_eV": 1.27, "r²SCAN_gap_with_the_coupling_eV": 1.23, "valence_top_at": "zone-boundary point k = (1, 0, 0)", "conduction_bottom_at": "zone-boundary point k = (1, 0, 0)", "valence_spin_splitting_meV": 0, "valence_spin_splitting_coefficient_α_eV_Å": 0, "conduction_spin_splitting_meV": 0, "conduction_spin_splitting_coefficient_α_eV_Å": 0}, "structure": {"cell": {"a": 11.686, "b": 9.233, "c": 6.815}, "sites": [["K", "8g", 0.1705, 0.1876, 0.25], ["Zr", "4c", 0, 0.5749, 0.25], ["Te", "4c", 0, 0.8671, 0.25], ["S", "8e", 0.3525, 0, 0]], "relaxed_in": "r²SCAN+rVV10", "starting_structure": "a guess, made by putting other elements into another crystal's structure, and relaxing or resizing it with learned potentials"}, "ground_state": {"method": "r²SCAN+rVV10", "program": "dft", "energy_above_hull_meV_per_atom": 0, "magnetic_order": "none"}, "notes_on_the_results": {"notes": ["Without the coupling, neither edge is a threefold level that lies clear of the other bands, so no split-off energy is given."]}, "run_times": {"this_property": ["r²SCAN single point, 2 runs (12 atoms): 7 s (36 k-points) and 16 s (96 k-points) on 4 vCPUs (Intel Xeon).", "r²SCAN single point with band energies (12 atoms, 36 k-points, bands at 56 k-points): 6 s on 16 vCPUs (AMD EPYC).", "r²SCAN single point with band energies (12 atoms, 36 k-points, bands at 4 k-points): 14 s on 4 vCPUs (Intel Xeon).", "r²SCAN+SOC single point with band energies (12 atoms, 36 k-points, with a search for the band edges over many further k-points): 15 s on 16 vCPUs (Intel Xeon).", "Together these used 8.1 vCPU-minutes."]}}